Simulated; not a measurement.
{"formula": "C10H13ClO2", "space_group": "P2_1", "property": "Bader charges", "method": {"name": "r²SCAN+rVV10, with Bader's analysis of the density", "program": "our DFT code", "known_error": "In our tests on over 100 crystals, our DFT code's and VASP's mean charges of an element differed by 0.01 e in the median, and by about 0.3 e at most, in perchlorates, where our DFT code's match a calculation with all the electrons."}, "notes": ["Sites are numbered by element in the order of the structure's list, and are given only where an element's atoms differ by 0.05 e or more.", "A Bader charge is not an oxidation state: in a salt it's usually smaller, and in an alloy it also counts how the atoms share the space.", "Our own script averages the atoms' charges, and gives any maximum of the density on a bond between two like atoms of a non-metal or metalloid to those atoms.", "The remaining notes are on the crystal's structure and ground state.", "In a crystal of molecules, the gap in r²SCAN+rVV10 was typically 35 to 45% narrower than by G₀W₀ in our tests."], "structure": {"cell": {"a": 5.906, "b": 8.678, "c": 9.475, "beta": 106.32}, "sites": [["C", "2a", 0.0179, 0, 0.3369], ["C", "2a", 0.0536, 0.0901, 0.0932], ["C", "2a", 0.111, 0.585, 0.2122], ["C", "2a", 0.1429, 0.089, 0.246], ["C", "2a", 0.168, 0.1694, 0.0055], ["C", "2a", 0.311, 0.8404, 0.7023], ["C", "2a", 0.3501, 0.1698, 0.311], ["C", "2a", 0.3628, 0.2905, 0.5342], ["C", "2a", 0.375, 0.2499, 0.0743], ["C", "2a", 0.469, 0.2526, 0.2266], ["H", "2a", -0.0838, 0.3816, 0.6479], ["H", "2a", 0.1075, 0.5274, 0.9563], ["H", "2a", 0.1706, 0.4933, 0.7183], ["H", "2a", 0.0833, 0.463, 0.1843], ["H", "2a", 0.1414, 0.6006, 0.3302], ["H", "2a", 0.0445, 1.0502, 0.4458], ["H", "2a", 0.1699, 0.2947, 0.5018], ["H", "2a", 0.1701, 0.8079, 0.7503], ["H", "2a", 0.2641, 0.6267, 0.18], ["H", "2a", 0.2542, 0.8171, 0.585], ["H", "2a", 0.3377, 0.9647, 0.7191], ["H", "2a", 0.4308, 0.4007, 0.5073], ["H", "2a", 0.427, 0.2696, 0.6522], ["O", "2a", 0.094, 0.1729, 0.8568], ["O", "2a", 0.4425, 0.1652, 0.4621], ["Cl", "2a", 0.5193, 0.3498, 0.9662]], "relaxed_in": "r²SCAN+rVV10", "starting_structure": "a measured one from the Crystallography Open Database"}, "values": {"mean_charges_e": {"C": 0.2, "H": 0.04, "O": -1.16, "Cl": -0.25}, "charges_of_unlike_sites_e": {"C1": 0.0, "C2": -0.02, "C3": 0.45, "C4": 0.01, "C5": 0.57, "C6": -0.01, "C7": 0.5, "C8": 0.45, "C9": 0.05, "C10": 0.03, "H1": 0.03, "H2": 0.07, "H3": 0.04, "H4": 0.05, "H5": 0.05, "H6": 0.02, "H7": 0.02, "H8": 0.04, "H9": 0.04, "H10": 0.04, "H11": 0.04, "H12": 0.06, "H13": 0.05}, "mean_basin_volumes_Å3": {"C": 9.3, "H": 6.4, "O": 13.9, "Cl": 28.6}}, "ground_state": {"method": "r²SCAN+rVV10", "program": "our DFT code", "energy_above_hull_meV_per_atom": 197, "magnetic_order": "none"}, "notes_on_the_results": {"notes": ["The remaining notes are on the crystal's structure and ground state.", "Its volume ends 9% smaller than in the measured structure from which it began. The calculation leaves out thermal and zero-point expansion."]}, "run_times": {"this_property": ["Our DFT code, r²SCAN+rVV10 single point with Bader charges (52 atoms, 84 k-points): 26 s on 16 vCPUs (AMD EPYC)."]}}